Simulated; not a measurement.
{"formula": "MnSb2", "space_group": "Pnnm", "property": "magnetic ground state among collinear orders", "method": {"name": "r²SCAN", "program": "dft", "known_error": "On metals of V to Ni other than oxides and halides in our tests, it told rightly whether a magnet has a net moment or is an antiferromagnet in 82 of 96, made strong magnets' net moments 14% too large on average, and gave moments to 13 of 22 that have no magnetic order. Its competing phases and elements may have used any of our builds. Put on one zero, their energies agreed within 0.13 meV per atom in nine of ten, but about one magnetic run in fifty ended in another state."}, "notes": ["The moments are spins alone, and a site's is that within a sphere whose radius is about 0.4 of its atom's shortest bond.", "The values with spin–orbit coupling rest on a further run, with no atom moved and the spins started along c. All the others leave it out.", "Plain r²SCAN's moments in the antiferromagnetic metals that we tested were about right where the measured ones are large, but 1 to 2 μB too high where those are about 2 μB or less. Plain r²SCAN also gives moments, small or large, to many metals that have no magnetic order.", "r²SCAN's large moments on Mn made several metals' volumes over 5% too large in our tests."], "caution": "Some of these results are doubtful; see the notes after them.", "values": {"magnetic_order": "antiferromagnetic", "kind_of_order_is_decided_in_this_method": true, "net_moment_μB_per_formula_unit": 0.0, "site_moments_μB": {"Mn": [3.54, -3.54], "Sb": [0.17, -0.17, 0.05, -0.05]}, "with_spin_orbit": {"sizes_of_spin_moments_μB": {"Mn": 3.54, "Sb": {"from": 0.05, "to": 0.17}}}, "without_it_on_the_same_k_points": {"sizes_of_spin_moments_μB": {"Mn": 3.54, "Sb": {"from": 0.05, "to": 0.17}}}, "list_of_orders": [{"order": "the ground state's order (spins opposed in none of the Mn–Mn pairs at 3.89 Å, half at 4.81 Å, all at 5.65 Å and all at 6.74 Å)", "energy_meV_per_magnetic_atom": -4.4}, {"order": "parallel spins", "energy_meV_per_magnetic_atom": 0}, {"order": "spins opposed in half of the Mn–Mn pairs at 3.89 Å, 1/4 at 4.81 Å, half at 5.65 Å and none at 6.74 Å", "energy_meV_per_magnetic_atom": 8.0}, {"order": "spins opposed in all of the Mn–Mn pairs at 3.89 Å, half at 4.81 Å, none at 5.65 Å and all at 6.74 Å", "energy_meV_per_magnetic_atom": 8.6}]}, "structure": {"cell": {"a": 5.67, "b": 6.761, "c": 3.805}, "sites": [["Mn", "2a", 0, 0, 0], ["Sb", "4g", 0.1945, 0.3669, 0]], "relaxed_in": "r²SCAN", "starting_structure": "a calculated one, made by putting other elements into a structure from the Materials Project or the Crystallography Open Database and relaxing it with the learned potential PET-OMat"}, "ground_state": {"method": "r²SCAN", "program": "dft", "energy_above_hull_meV_per_atom": 48}, "notes_on_the_results": {"notes": ["By their coarse meshes of k-points, the list's energies can be several meV off.", "The crystal's relaxation moved far from the starting structure.", "Another structure of this formula, one built by analogy in space group Pnnm too, with much the same sites, lies 13 meV per atom below the crystal.", "Spins are parallel out to 3.81 Å, and opposed in half of the Mn–Mn pairs at 4.80 Å and in all at 5.67 Å. The spins form alternating (110) layers, 4.3 Å apart.", "This is the lowest state found from 16 collinear starts. The list's distances and energies, per Mn, are from rougher runs with fewer k-points, on the structure relaxed from parallel spins. With the two compared states relaxed and with the full k-points, this state lies 8.1 meV per Mn below parallel spins. The list leaves out further states, from +11.9 up.", "By our own fit to the orders' energies, the couplings compete. So a non-collinear order, which this search leaves out, is likely to be lower."]}}